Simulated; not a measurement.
{"formula": "La3In2Al", "space_group": "P-3m1", "property": "Bader charges", "method": {"name": "r²SCAN, with Bader's analysis of the density", "program": "our DFT code", "known_error": "In our tests on over 100 crystals, our DFT code's and VASP's mean charges of an element differed by 0.01 e in the median, and by about 0.3 e at most, in perchlorates, where our DFT code's match a calculation with all the electrons."}, "notes": ["A Bader charge is not an oxidation state: in a salt it's usually smaller, and in an alloy it also counts how the atoms share the space.", "Our own script averages the atoms' charges, and gives any maximum of the density on a bond between two like atoms of a non-metal or metalloid to those atoms.", "Electrons between the atoms, as in an electride, count as an atom's unless the density has a maximum there."], "structure": {"cell": {"a": 5.534, "c": 13.56}, "sites": [["La", "2c", 0, 0, 0.2456], ["La", "2d", "1/3", "2/3", 0.0832], ["La", "2d", "1/3", "2/3", 0.588], ["In", "1a", 0, 0, 0], ["In", "1b", 0, 0, 0.5], ["In", "2d", "1/3", "2/3", 0.3344], ["Al", "2d", "1/3", "2/3", 0.8348]], "relaxed_in": "r²SCAN", "starting_structure": "a calculated one from the Alexandria database"}, "values": {"mean_charges_e": {"La": 1.16, "In": -1.16, "Al": -1.17}, "mean_basin_volumes_Å3": {"La": 26.1, "In": 34.5, "Al": 32.5}}, "ground_state": {"method": "r²SCAN", "program": "our DFT code", "energy_above_hull_meV_per_atom": 50, "magnetic_order": "none"}, "run_times": {"this_property": ["Our DFT code, r²SCAN single point with Bader charges (12 atoms, 243 k-points): 30 s on 4 vCPUs (AMD EPYC)."]}}